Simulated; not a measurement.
{"film": "amorphous InGaZnO₄", "defect": "one H in an oxygen vacancy", "method": "Plane-wave PAW DFT in VASP 6.6.1, with the potentials In_d, Ga_d_GW, Zn, O and H, at 450 eV, in a periodic amorphous cell of about 72 metal atoms, made self-consistent at the one k-point (¼, ¼, ¼). Each run begins with a rough one in PBEsol, which in a charged cell gives a BRMIX warning, as it starts from neutral atoms. Every run is a single point at a structure that r²SCAN relaxed in our DFT code, in a cell that a learned potential had quenched. A defect's structure is a minimum from a search about one site. It needn't be the lowest there, nor its charge the stable one. The cell has one defect for about 100 O, and a uniform background cancels any charge. Its O are matched to the perfect film's by the least movement, which also names any vacant site, and a distance from the defect is from the nearest of that site and its H. r²SCAN and LAK are meta-GGAs, and HSE06 is a screened hybrid. A shift is a core electron's binding energy, as XPS sees it, less its element's mean in the perfect cell. An initial-state shift has no hole, and is that of the depth of r²SCAN's 1s level, for the metals too. A shift with the hole comes from the cost in total energy of taking an electron from one atom's O 1s, In 3d, Ga 2p or Zn 2p shell and out of the cell, while the valence electrons relax, without spin, and the atoms and the other core electrons are held. That cost less the 1s level's depth is set against its mean over eight O, or two atoms of that metal, drawn at random from the perfect cell, and the difference is added to the initial-state shift. A defect's cell is aligned with the perfect one on the levels of the half of the atoms that lie furthest from the defect. The atoms described are any hydroxyl's O, the nearest metal to any H on metal and, where electrons are trapped, the nearby metal or pair of metals whose spheres gain most s electrons in r²SCAN. Beside an H, those must also match the metals that hold the electrons in our DFT code. If that leaves no O or no metal, the most changed one is added, which is that within 4 Å whose 1s level the defect moves most, up or down. In, Ga and Zn count as bonded to O within 2.65, 2.35 and 2.5 Å, and to H within 2.45, 2.2 and 2.25, and H to O within 1.3.", "film's_making": "The film is modelled by 8 cubic, periodic and stoichiometric cells of 168 atoms, with no surface and no hydrogen of their own. A learned potential cooled each from a melt, at 10 K/ps from 1,900 to 700 K, at no pressure. r²SCAN relaxed the cells to zero pressure, though a cube keeps a shear stress of about 1 GPa, and aged them: it put a vacancy (neutral, and +2) or a proton at each O, or a hydride beside each metal atom, relaxed, undid that and relaxed again, and kept any form that was over 0.04 eV lower with no O–O or metal–metal bond. A wider search can still find lower ones. A sputtered or ALD film isn't made so, and its structure may differ.", "known_errors": "An initial-state shift can have the wrong sign beside a defect: in our first 450 or so defects, r²SCAN's hole added 0.4 to 1.0 eV at a hydroxyl, and took 0.3 to 1.0 eV from a metal with trapped electrons, 0.2 ± 0.1 from a hydride's metal and 0.1 ± 0.2 from an O beside a vacancy. Beside a charged defect that was alone, with no free carriers, the shifts would be roughly 0.2 eV higher for each positive charge and lower for each negative one, which can be 100% of them, and that isn't added. The few drawn atoms leave the zero of the shifts with a hole unsure by about 0.04 eV, or 8% of a shift of 0.5 eV. In five defects' cells, a cutoff of 600 eV or four k-points moved r²SCAN's shifts by at most 0.01 eV, or 2% of their mean size. Between gases, such shifts were within about 5% of those of PySCF with all electrons, though each metal had only two or three gases. No larger cell was tried, and no second code has repeated a film.", "lab_check": "Against hydroxyls' measured O 1s shifts in eight crystalline hydroxides and oxyhydroxides, r²SCAN's were 14% (0.16 eV) off on average, mostly too small, which passes our bar of 25%. LAK's and HSE06's were 12% off. In amorphous InGaZnO₄, ZnGa₂O₄ and ZnAl₂O₄, seven separations of O 1s from a metal's line, less the same in that metal's own oxide, were 92% (0.23 eV) off in r²SCAN, which misses that bar, though the sources themselves scatter by 0.1 to 0.3 eV. The shifts of metal–metal bonds in GaSe and InSe had the right sign and were 33% too small, but are too few for a test. No shift at a vacancy or a hydride was checked.", "series": "XPS shifts: single H atoms in oxygen vacancies in amorphous InGaZnO₄", "cell": {"name": "cell 4, site 102", "atoms_with_no_defect": "In24 Ga24 Zn24 O96", "side_Å": 12.96, "film's_density_g/cm³": 5.84}, "charge": "−1", "hydrogen_is": "H on metal", "metals_about_the_vacant_site_in_the_perfect_film": "Ga2Zn2", "atoms_within_4_Å_of_the_defect_or_described_below,_by_their_numbers_in_this_cell,_xyz_in_Å": "the vacant site: -0.56 -0.60 0.14; H 167: 0.00 0.00 0.00; Zn 52: -0.20 0.66 -1.38; O 99: -1.19 -1.79 1.07; Ga 30: 0.32 -0.22 1.91; Zn 49: -2.40 -0.19 0.94; Ga 24: 0.37 -2.78 0.64; O 123: 1.58 -1.48 1.28; O 124: -1.23 0.91 2.05; O 81: 1.12 2.14 -1.43; O 134: 1.58 1.12 2.25; O 103: -0.10 -0.65 -3.05; O 72: -1.61 1.55 -2.37; O 126: -3.64 0.41 -0.31; O 76: 1.11 -3.14 -1.08; Zn 69: -0.21 -2.53 -2.48; Zn 68: -2.66 -3.02 1.60; O 89: -1.77 -3.39 -1.87; O 85: 0.21 -1.02 3.71; O 115: -3.88 -1.48 1.57; Zn 60: 2.88 1.59 -1.77; O 140: 0.02 3.76 0.93; Ga 36: 0.61 3.80 -0.81; Zn 59: 0.17 -4.29 2.49", "about_this_form": ["A wider search in r²SCAN has since found a lower form at this site and charge.", "Its H is bonded as at charge +1, and metals nearby trap the two further electrons. Except in Ga-rich films with no In, such forms nearly always lie over their site's form at +1 in HSE06, even with the Fermi level at the conduction edge."], "atoms": [{"line": "O 1s of atom 99", "is": "the most changed O within 4 Å", "neighbours_(and_how_many_O_each_metal_has)": "Ga at 1.89 Å (3 O), Zn at 1.99 Å (4 O), Zn at 2.01 Å (4 O), Ga at 2.34 Å (5 O)", "from_the_defect_Å": 1.63, "in_the_perfect_film": "Ga at 1.84 Å (4 O), Zn at 1.90 Å (3 O), Zn at 1.98 Å (4 O)", "moved_from_there_Å": 1.62, "initial-state_shift_in_r²SCAN_eV": -0.34, "of_which_the_change_from_the_perfect_film_eV": -0.71, "shift_with_the_hole_eV": {"r²SCAN": -0.63, "LAK": -0.67, "HSE06": -0.68}}, {"line": "Zn 2p of atom 52", "is": "the nearest metal to an H on metal", "neighbours": "O at 1.94, 1.99 and 2.12 Å; H at 1.54 Å; nearest metal Zn at 3.05 Å", "from_the_defect_Å": 1.54, "in_the_perfect_film": "O at 1.94, 1.95, 1.96 and 2.06 Å; nearest metal Ga at 3.07 Å", "moved_from_there_Å": 0.13, "initial-state_shift_in_r²SCAN_eV": 0.36, "of_which_the_change_from_the_perfect_film_eV": 0.32, "shift_with_the_hole_eV": {"r²SCAN": 0.01, "LAK": -0.03, "HSE06": -0.02}}, {"line": "Zn 2p of atom 59", "is": "a metal with a share of the trapped electrons", "neighbours": "O at 1.92 and 1.95 Å; nearest metal Ga at 2.40 Å", "from_the_defect_Å": 4.44, "in_the_perfect_film": "O at 1.87, 1.90 and 1.91 Å; nearest metal Zn at 2.94 Å", "moved_from_there_Å": 0.36, "s_electrons_gained_in_r²SCAN": 0.1, "initial-state_shift_in_r²SCAN_eV": 1.07, "of_which_the_change_from_the_perfect_film_eV": 0.27, "shift_with_the_hole_eV": {"r²SCAN": 0.26, "LAK": 0.22, "HSE06": 0.21}}, {"line": "Ga 2p of atom 24", "is": "a metal with a share of the trapped electrons", "neighbours": "O at 1.89, 1.89 and 1.91 Å; nearest metal Zn at 2.40 Å", "from_the_defect_Å": 2.42, "in_the_perfect_film": "O at 1.83, 1.84, 1.84 and 1.88 Å; nearest metal Ga at 2.77 Å", "moved_from_there_Å": 0.67, "s_electrons_gained_in_r²SCAN": 0.09, "initial-state_shift_in_r²SCAN_eV": -0.08, "of_which_the_change_from_the_perfect_film_eV": -0.22, "shift_with_the_hole_eV": {"r²SCAN": -0.56, "LAK": -0.63, "HSE06": -0.59}}], "other_atoms_within_4_Å": {"columns": "the atom (and its neighbours), its distance from the defect in Å, its initial-state shift in r²SCAN, and the change in that from the perfect film, in eV", "rows": ["Ga 30 (5 O and 1 H, was 5 O) 1.95 -0.02 -0.15", "Zn 49 (4 O) 2.04 -0.33 -0.27", "O 123 (Ga2Zn) 2.51 -0.38 -0.29", "O 124 (Ga2Zn) 2.52 0.12 -0.13", "O 81 (GaZn2) 2.81 -0.10 -0.24", "O 134 (InGaZn) 2.97 -0.11 -0.20", "O 103 (GaZn2) 3.12 0.38 0.01", "O 72 (InGaZn2) 3.26 0.07 -0.05", "O 126 (In2Zn) 3.27 -0.83 -0.05", "O 76 (InGaZn2) 3.27 0.33 -0.25", "Zn 69 (4 O) 3.28 0.08 -0.04", "Zn 68 (4 O) 3.52 -0.02 -0.03", "O 89 (InZn2) 3.64 -0.63 -0.07", "O 85 (Ga2Zn) 3.67 0.16 -0.21", "O 115 (In2Zn2) 3.72 -0.41 -0.47", "Zn 60 (4 O) 3.73 0.35 -0.03", "O 140 (In2GaZn) 3.87 0.14 0.03", "Ga 36 (4 O) 3.93 -0.11 -0.06"]}, "initial-state_shifts_in_r²SCAN_of_the_cell's_95_O": {"mean_change_from_the_perfect_film_of_the_13_within_4_Å_eV": -0.2, "greatest_eV": {"here": 1.16, "at_the_same_sites_in_the_perfect_film": 1.13}, "number_over_+0.8_eV": {"here": 1, "at_the_same_sites_in_the_perfect_film": 1}}, "rough_addition_to_the_shifts_beside_the_defect_if_it_were_alone,_with_no_background_or_free_carriers,_as_a_point_charge_in_the_film's_calculated_static_permittivity_eV": -0.2, "mean_seconds_for_one_hole_on_16_vCPUs,_with_the_last_two_starting_from_r²SCAN's_orbitals": {"the start in PBEsol": 285, "r²SCAN": 456, "LAK": 564, "HSE06": 3016}, "run_times": ["r²SCAN ground state, with core levels and field gradients, in VASP, 2 runs (168 atoms): 928 to 1,881 s each on 16 vCPUs (AMD EPYC, Intel Xeon).", "single points with a core hole in r²SCAN, then LAK, then HSE06, in VASP, 4 runs (168 atoms): 3,325 to 5,522 s each on 16 vCPUs (AMD EPYC, Intel Xeon).", "LAK ground state, with core levels and field gradients, in VASP (168 atoms): 1,133 s on 16 vCPUs (AMD EPYC).", "HSE06 ground state, with core levels and field gradients, in VASP (168 atoms): 3,303 s on 16 vCPUs (AMD EPYC)."]}